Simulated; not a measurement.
{"formula": "Zn2SnO4", "space_group": "Cmmm", "property": "spin–orbit splittings at the band edges", "method": {"name": "r²SCAN with spin–orbit coupling", "program": "dft", "known_error": "In our tests on 11 semiconductors with no atom heavier than tellurium, r²SCAN's split-off energies were typically 5% under the measured ones (in Carrier and Wei, arXiv:cond-mat/0403409), while its gaps are usually too narrow, and its spin splittings have had only one test against measurement (Sakano et al., arXiv:1205.3005)."}, "notes": ["The bands, and so the gap, were made self-consistent with spin–orbit coupling, with no atom moved.", "The crystal has an inversion, which with time reversal keeps every level twofold, so no band's spins are split.", "Coordinates of k are in the reciprocal axes of the conventional cell.", "The remaining notes are on the crystal's structure and ground state.", "The gap of an oxide of Zn, Cd, In or tetravalent Sn in r²SCAN is often half the real one."], "caution": "The crystal's structure or ground state is in some doubt; see the notes after the results.", "structure": {"cell": {"a": 5.701, "b": 8.912, "c": 3.222}, "sites": [["Zn", "4i", 0, 0.163, 0], ["Sn", "2c", 0.5, 0, 0.5], ["O", "4g", 0.2533, 0, 0], ["O", "4j", 0, 0.2759, 0.5]], "relaxed_in": "r²SCAN", "starting_structure": "a guess, made by putting other elements into another crystal's structure, and relaxing or resizing it with learned potentials"}, "values": {"r²SCAN_gap_without_the_coupling_eV": 1.33, "r²SCAN_gap_with_the_coupling_eV": 1.33, "valence_top_at": "zone-boundary point k = (0, 0, 0.5)", "conduction_bottom_at": "Γ", "valence_spin_splitting_meV": 0, "valence_spin_splitting_coefficient_α_eV_Å": 0, "conduction_spin_splitting_meV": 0, "conduction_spin_splitting_coefficient_α_eV_Å": 0}, "ground_state": {"method": "r²SCAN", "program": "dft", "energy_above_hull_meV_per_atom": 51, "magnetic_order": "none"}, "notes_on_the_results": {"notes": ["Without the coupling, neither edge is a threefold level that lies clear of the other bands, so no split-off energy is given.", "The remaining notes are on the crystal's structure and ground state.", "Another structure of this formula, one from the Materials Project in space group Imma, lies 32 meV per atom below the crystal."]}, "run_times": {"this_property": ["r²SCAN+SOC single point with band energies (7 atoms, 120 k-points, with a search for the band edges over many further k-points): 5 s on 16 vCPUs (AMD EPYC)."]}}